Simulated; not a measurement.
{"formula": "CuMn2O6", "space_group": "P-31m", "property": "band gap", "method": {"name": "HSE06, without phonons or spin–orbit coupling", "program": "dft", "known_error": "In our tests on 44 magnetic insulators of 3d metals, HSE06 missed the measured gap, mostly an edge of absorption, by 0.7 eV on average, and was usually too wide."}, "notes": ["Whether the gap is direct is judged in the zone of the magnetic cell, which is twice as large as the crystal's primitive cell and folds its bands.", "HSE06 can hold up moments and open a false gap in a compound that is really a metal, as many with one d electron or a mixed valence are.", "The remaining notes are on the crystal's structure and ground state.", "r²SCAN binds monovalent Cu in oxides too weakly against divalent Cu and the metal, by about 0.1 eV for each Cu atom in our test against measurement. So it makes Cu₂O unstable against CuO and Cu, though the real one is stable.", "r²SCAN+U+rVV10 can choose the wrong magnetic order, or give one to a crystal that really has none."], "caution": "The crystal's structure or ground state is in some doubt; see the notes after the results.", "structure": {"cell": {"a": 4.952, "c": 4.376}, "sites": [["Cu", "1a", 0, 0, 0], ["Mn", "2c", "1/3", "2/3", 0], ["O", "6k", 0.3371, 0, 0.2177]], "relaxed_in": "r²SCAN+U+rVV10 (U = 1.7 eV on Mn)", "starting_structure": "a calculated one from the Alexandria database"}, "values": {"band_gap_eV": 1.22, "gap_type": "indirect", "least_direct_gap_eV": 1.34, "sizes_of_the_largest_moments_within_atomic_spheres_μB": {"Mn": 2.61, "Cu": 0.54, "O": 0.12}}, "ground_state": {"method": "r²SCAN+U+rVV10", "program": "dft", "energy_above_hull_meV_per_atom": 179, "band_gap_eV": 0.28, "magnetic_order": "antiferromagnetic", "kind_of_order_is_decided_in_this_method": false}, "notes_on_the_results": {"notes": ["The remaining notes are on the crystal's structure and ground state.", "The magnetic order is undecided, since the states that were compared may fill their orbitals differently.", "In its magnetic order, a distortion strains the crystal by up to 1.0% and shifts atoms by up to 0.05 Å, which is averaged out in the structure that is given."]}, "run_times": {"this_property": ["HSE06 single point with band energies, 4 runs (18 atoms, 40 k-points, spin-polarised): from 35 s (bands at 5 k-points) to 58 s (bands at 10 k-points) on 16 vCPUs (AMD EPYC), summing to 3.1 min."]}}